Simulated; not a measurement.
{"formula": "BaSrAs2", "space_group": "P-62m", "property": "band gap", "method": {"name": "HSE06, without phonons or spin–orbit coupling, but for the values that name the coupling", "program": "dft"}, "notes": ["In our tests on 16 gaps under 4 eV, HSE06 with the coupling was 0.2 eV narrower than measured on average, and it can be 1 eV narrower in an ionic crystal."], "caution": "The crystal's structure or ground state is in some doubt; see the notes after the results.", "structure": {"cell": {"a": 8.555, "c": 6.297}, "sites": [["Ba", "3f", 0.3098, 0, 0], ["Sr", "3g", 0.6481, 0, 0.5], ["As", "2e", 0, 0, 0.3056], ["As", "4h", "1/3", "2/3", 0.2092]], "relaxed_in": "r²SCAN+rVV10", "starting_structure": "a calculated one from the Open Quantum Materials Database"}, "values": {"band_gap_eV": 0.66, "gap_type": "indirect", "valence_top_at": "Γ", "conduction_bottom_at": "A", "least_direct_gap_eV": 1.2, "least_direct_gap_at": "A", "band_gap_with_spin_orbit_eV": 0.58}, "ground_state": {"method": "r²SCAN+rVV10", "program": "dft", "energy_above_hull_meV_per_atom": 41, "band_gap_eV": 0.31, "magnetic_order": "none"}, "notes_on_the_results": {"notes": ["The gap with spin–orbit coupling is HSE06's, less the 0.08 eV that the coupling takes from the gap in r²SCAN on this structure.", "The remaining notes are on the crystal's structure and ground state.", "Another structure of this formula, one from OQMD in space group P-62m too but with its atoms arranged differently, lies 38 meV per atom below the crystal."], "on_the_method": {"known_error": "In our tests on 27 semiconductors to which it gave under 1 eV, HSE06 missed the measured gap by 0.2 eV on average."}}, "run_times": {"this_property": ["HSE06 single point with band energies (12 atoms, 80 k-points, bands at 4 k-points): 66 s on 16 vCPUs (AMD EPYC).", "r²SCAN single point, 2 runs (12 atoms): 15 s (36 k-points) and 24 s (150 k-points) on 4 vCPUs (AMD EPYC).", "r²SCAN single point with band energies (12 atoms, 80 k-points, bands at 64 k-points): 20 s on 16 vCPUs (AMD EPYC).", "r²SCAN single point with band energies (12 atoms, 80 k-points, bands at 12 k-points): 24 s on 4 vCPUs (AMD EPYC).", "r²SCAN+SOC single point with band energies (12 atoms, 80 k-points, with a search for the band edges over many further k-points): 68 s on 16 vCPUs (AMD EPYC).", "Together these used 45 vCPU-minutes.", "Of these, the runs added for a study of the band edges with spin–orbit coupling (methods run: r²SCAN, r²SCAN+SOC) used 28 vCPU-minutes.", "A calculation may also rest on runs that weren't added for it."]}}